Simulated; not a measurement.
{"formula": "Na4Pu3HfTe8", "space_group": "R-3m", "property": "Bader charges", "method": {"name": "r²SCAN+rVV10, with Bader's analysis of the density", "program": "our DFT code", "known_error": "In our tests on over 100 crystals, our DFT code's and VASP's mean charges of an element differed by 0.01 e in the median, and by about 0.3 e at most, in perchlorates, where our DFT code's match a calculation with all the electrons."}, "notes": ["A Bader charge is not an oxidation state: in a salt it's usually smaller, and in an alloy it also counts how the atoms share the space.", "Our own script averages the atoms' charges, and gives any maximum of the density on a bond between two like atoms of a non-metal or metalloid to those atoms.", "Electrons between the atoms, as in an electride, count as an atom's unless the density has a maximum there.", "The values leave out spin–orbit coupling.", "The remaining notes are on the crystal's structure and ground state.", "A partly filled 5f shell has several states in r²SCAN, and a calculation can end in one that is up to 0.1 eV per atom above the lowest, with another gap and another ranking of the magnetic orders. In our tests, r²SCAN's volumes for metals with moments on plutonium ran from 6% too small to 10% too large.", "The ground state's moments on plutonium are the spins alone, without the orbital moments that spin–orbit coupling brings. The real moments on plutonium, and their order, may be quite different, and in many such metals they vanish.", "r²SCAN+rVV10 can give a metal moments that are too large, or that the real one lacks, and can choose the wrong order."], "caution": "The crystal's structure or ground state is in some doubt; see the notes after the results.", "structure": {"cell": {"a": 8.873, "c": 22.134}, "sites": [["Na", "3a", 0, 0, 0], ["Na", "9e", 0.5, 0, 0], ["Pu", "9d", 0.5, 0, 0.5], ["Hf", "3b", 0, 0, 0.5], ["Te", "6c", 0, 0, 0.2486], ["Te", "18h", 0.1555, 0.8445, 0.5771]], "relaxed_in": "r²SCAN+rVV10", "starting_structure": "a calculated one from the Alexandria database"}, "values": {"mean_charges_e": {"Na": 0.85, "Pu": 1.53, "Hf": 1.88, "Te": -1.23}, "mean_basin_volumes_Å3": {"Na": 10.2, "Pu": 23.5, "Hf": 15.7, "Te": 47.0}}, "ground_state": {"method": "r²SCAN+rVV10", "program": "our DFT code", "energy_above_hull_meV_per_atom": 6, "magnetic_order": "ferromagnetic", "kind_of_order_is_decided_in_this_method": false}, "notes_on_the_results": {"notes": ["The remaining notes are on the crystal's structure and ground state.", "The magnetic order is undecided, since the lowest states are too close to rank with confidence.", "The ground state's Fermi level lies about 0.1 eV above a gap of about 0.4 eV, with 1 electron between them for every 16 atoms. DFT can miss strong correlation in the 5f bands of plutonium, so the real states at the Fermi level may be quite different.", "Spin–orbit coupling takes the ground state's density of states at the Fermi level from 0.53 to 0.90 per eV per atom. So large a change may come from a sharp peak, and is then unreliable."]}, "run_times": {"this_property": ["Our DFT code, r²SCAN+rVV10 single point with Bader charges (16 atoms, 8×8×8 k-mesh, spin-polarised): 6.6 min on 16 vCPUs (Intel Xeon)."]}}